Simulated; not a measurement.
{"formula": "SrNiSnAs", "space_group": "Cmcm", "property": "Mössbauer parameters", "of": {"nucleus": "119Sn"}, "method": {"name": "r²SCAN", "program": "dft", "known_error": "In our tests its isomer shifts missed 27 measured ones by 0.12 mm/s on average, and its splittings were typically a quarter off, and too large for tin(II)."}, "notes": ["The parameters are for atoms at rest. Velocities are for the γ ray of 23.87 keV. The splitting has the sign of eQVzz, for the excited level's tabulated quadrupole moment Q of −132 mb (Stone, IAEA, INDC(NDS)-0833, 2021).", "The isomer shift is against CaSnO₃ or SnO₂, from the density at the nucleus by a straight line that is fitted to the measured shifts of 27 sites. How well it ranks similar crystals hasn't been tested.", "Spin–orbit coupling is left out, which can move the gradients at and beside Sn. In our tests it moved some heavy elements' by next to nothing, and Bi's in Bi₂Se₃ by over half."], "structure": {"cell": {"a": 4.461, "b": 17.584, "c": 4.475}, "sites": [["Sr", "4c", 0, 0.0962, 0.25], ["Ni", "4c", 0, 0.3268, 0.25], ["Sn", "4c", 0, 0.7493, 0.25], ["As", "4c", 0, 0.4569, 0.25]], "relaxed_in": "r²SCAN", "starting_structure": "a calculated one from the Open Quantum Materials Database"}, "values": {"sites": {"Sn": {"isomer_shift_mm_per_s": 1.79, "quadrupole_splitting_mm_per_s": 1.18, "Vzz_1e21_V_per_m2": -14.2, "asymmetry": 0.17, "Vzz_axis": "along b"}}}, "ground_state": {"method": "r²SCAN", "program": "dft", "energy_above_hull_meV_per_atom": 80, "magnetic_order": "none"}, "notes_on_the_results": {"notes": ["By Löwdin's projections, Sn's valence shell holds 1.38 s and 2.87 p electrons, of which the p orbital along the axis of Vzz holds 1.11 electrons, and the two across it 0.88 each on average. These counts move charge from anions to cations, so they compare only between sites with like neighbours, and to about 0.03 electron. In our tests such counts followed large changes of a gradient, but not always those of about 10%. In a few test crystals an s electron was worth about +3.6 mm/s of shift, and a p electron −0.4."]}, "run_times": {"this_property": ["r²SCAN single point with electric field gradients, 2 runs (8 atoms): 12 s (1,050 k-points) and 24 s (2,400 k-points) on 16 vCPUs (AMD EPYC).", "r²SCAN single point (8 atoms, 540 k-points): 46 s on 4 vCPUs (AMD EPYC).", "Together these used 13 vCPU-minutes."]}}